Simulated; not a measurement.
{"material": "amorphous Si₆₅Al₁₃Y₁₃B₉ oxide", "nominal_atomic_percent": {"Al": 4.6, "B": 3.19, "O": 64.6, "Si": 23.01, "Y": 4.6}, "how_its_cells_were_made": "The learned potential PET-MAD-S 1.6 cooled 6 melts of about 99 atoms (starting temperature 3900 to 4500 K) at 110 to 120 K/ps, with its pressure corrected to DFT's, to 45% of their starting temperature, and then to 300 K in a few ps. VASP, in r²SCAN+rVV10 without spin, then relaxed each glass's atoms and volume at 0 K. Springs kept the hot anions from pairing. So fast a quench leaves more disorder than a real glass has, and the composition may really crystallise or unmix.", "cell": "Number 2 of 6. One cell's values scatter about the glass's.", "atoms_in_the_cell": {"Al": 5, "B": 3, "O": 64, "Si": 23, "Y": 4}, "structure": {"method": "A learned potential's quench, last relaxed in r²SCAN+rVV10 by our DFT code.", "cubic_cell_side_angstrom": 11.164, "positions_angstrom": {"Al": [[4.96, 2.07, 4.84], [4.59, 7.28, 9.01], [11.16, 8.51, 6.2], [2.95, 4.76, 0.82], [10.41, 7.59, 3.16]], "B": [[6.41, 8.29, 7.29], [3.74, 9.28, 0.96], [2.48, 2.17, 1.33]], "O": [[0.6, 1.09, 8.0], [7.56, 5.41, 3.89], [1.12, 9.89, 9.27], [6.34, 3.24, 4.86], [2.84, 9.77, 0.04], [0.85, 7.78, 2.59], [5.98, 7.65, 9.93], [5.64, 0.85, 3.85], [2.05, 3.46, 1.66], [5.34, 4.86, 2.91], [9.03, 5.6, 8.1], [9.74, 1.69, 9.4], [1.61, 4.84, 4.41], [5.95, 1.0, 1.18], [7.65, 8.83, 0.56], [7.36, 7.38, 7.08], [3.33, 8.78, 2.15], [9.22, 3.1, 1.27], [1.18, 7.76, 10.93], [0.81, 7.02, 5.81], [2.89, 7.17, 4.12], [2.0, 3.31, 6.52], [3.6, 3.03, 4.33], [5.89, 6.84, 1.23], [7.99, 1.37, 2.83], [5.51, 5.61, 5.54], [0.62, 10.84, 3.76], [9.49, 3.65, 4.24], [9.59, 10.2, 2.42], [10.73, 1.61, 2.35], [9.21, 4.52, 10.31], [9.7, 2.46, 6.83], [4.48, 1.48, 6.37], [3.08, 8.02, 9.23], [8.96, 0.62, 0.46], [1.05, 2.37, 4.18], [2.9, 0.04, 7.89], [5.06, 9.27, 0.61], [4.66, 4.44, 0.46], [11.13, 3.7, 8.6], [10.21, 5.87, 3.41], [3.18, 2.01, 0.22], [7.02, 10.11, 2.68], [7.16, 4.62, 0.88], [0.18, 5.44, 0.87], [7.52, 2.5, 10.48], [0.04, 6.08, 9.41], [3.74, 2.54, 8.74], [9.19, 6.08, 5.69], [0.87, 9.92, 6.68], [10.42, 8.79, 4.55], [6.48, 9.58, 7.62], [7.65, 0.0, 9.4], [2.22, 5.23, 10.42], [2.14, 1.1, 2.13], [9.89, 8.07, 7.29], [5.31, 0.59, 8.73], [2.85, 6.23, 1.69], [3.05, 5.92, 6.38], [8.77, 7.86, 2.64], [5.06, 7.72, 7.2], [7.23, 0.87, 6.88], [9.42, 0.1, 4.89], [4.53, 5.6, 8.28]], "Si": [[8.48, 1.13, 10.16], [4.62, 6.15, 6.73], [1.33, 10.8, 7.92], [6.71, 11.14, 8.05], [8.24, 9.24, 2.05], [0.88, 6.17, 10.81], [2.43, 7.51, 2.58], [6.16, 4.75, 4.3], [2.16, 3.34, 4.94], [2.04, 8.87, 10.12], [0.92, 1.11, 3.16], [6.54, 0.5, 2.58], [9.09, 5.2, 4.37], [8.91, 6.85, 7.07], [4.02, 1.2, 7.84], [6.19, 8.16, 0.29], [10.12, 4.95, 9.06], [10.57, 2.17, 8.09], [9.22, 1.51, 1.78], [8.26, 3.75, 0.13], [5.75, 5.25, 1.38], [10.24, 10.32, 3.95], [2.02, 6.29, 5.13]], "Y": [[8.36, 1.87, 5.32], [5.11, 2.03, 10.69], [11.16, 4.1, 2.55], [2.48, 4.25, 8.33]]}}, "density": {"method": "The volume that VASP's r²SCAN+rVV10 gave after the learned potential's quench.", "known_error": "It was 4% from the measured density (root mean square) in 45 oxide glasses and dense films.", "g_per_cm3": 2.62}, "thermal_conductivity": {"method": "Calculated by the harmonic theory of Allen and Feldman, in r²SCAN+rVV10 without spin, by our plane-wave PAW DFT code. That relaxed the cell's atoms again at its volume, to 0.003 eV/Å, and found its force constants by perturbation theory, at 500 eV and Γ. They were interpolated to 4×4×4 wavevectors, with the long-ranged forces of the Born charges. A mode's diffusivity sums its couplings to the others by the heat flux, and we gave that sum's delta function a Gaussian's standard deviation of 1.5 meV, which is four spacings of the lower half of the modes. The modes have Bose–Einstein statistics, and the structure is frozen at every temperature. Anharmonicity, the long free paths of sound waves, any electrons' heat and a film's interfaces are left out.", "known_error": "It usually reads low, and it failed its check on films. For about 55 bulk oxide glasses at room temperature, it gave a median 0.8 of the measured value, and 0.65 to 1.1 for eight in ten. About a quarter of those were measured as diffusivities, which we multiplied by our own heat capacities. For 19 oxide and nitride films the median was 0.8 too, but that range was 0.5 to 1.6, and it predicted the changes between one laboratory's films no better than assuming none. In–Zn and In–Ga–Zn oxides read 0.45 to 0.75, and no oxide of Hf or Zr could be checked. Other temperatures are nearly unchecked, and the cold values can be much lower still, as Si₃N₄'s was at 100 K.", "at_300_k_w_per_m_k": 0.829, "along_x_y_and_z_at_300_k_w_per_m_k": [0.914, 0.757, 0.814], "by_temperature_w_per_m_k": {"100 K": 0.423, "150 K": 0.58, "200 K": 0.69, "250 K": 0.769, "300 K": 0.829, "400 K": 0.911, "500 K": 0.962, "600 K": 0.996}}, "dielectric_response": {"method": "Perturbation theory in r²SCAN+rVV10 by our DFT code, on a shifted 2×2×2 mesh, with the ions' part from the harmonic modes at Γ. One soft mode can dominate that part in a cell.", "known_error": "These weren't themselves checked against measurements. In 356 oxide cells both constants were a median 2% above those of a method in VASP, whose static constant erred by about 25% against measured oxides. That one was 1.6 to 1.8 times too high for five of nine films with much La or Zr, and only 0.4 to 0.6 of the four highest measured constants, those of Nb₂O₅, SrTa₂O₆, LaLuO₃ and a bismuth borate.", "electronic_dielectric_constant": 2.39, "static_dielectric_constant": 5.69, "mean_born_charges_e": {"Al": 2.68, "B": 2.29, "O": -1.71, "Si": 3.24, "Y": 3.61}}, "run_times": ["r²SCAN+rVV10 relaxation, perturbation theory with a field and Allen–Feldman sums in our DFT code (99 atoms): 387 s on 16 vCPUs (AMD EPYC)."]}